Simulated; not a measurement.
{"formula": "KBiMgS3", "space_group": "P2_1/m", "property": "band gap", "method": {"name": "HSE06, without phonons or spin–orbit coupling, but for the values that name the coupling", "program": "dft", "known_error": "In our tests on 56 compounds of Tl, Pb or Bi, HSE06 without spin–orbit coupling missed the measured gap by 0.5 eV on average, and was usually too wide."}, "notes": ["HSE06's band edges were sought on its k-mesh, at points where the ground state's bands lie at or near their edges, and where its own levels pointed to a narrower gap. So a place that symmetry doesn't fix is usually taken from those bands, and is only rough.", "The change that spin–orbit coupling makes to the gap is from HSE06 made self-consistent with it.", "In our tests on 16 gaps under 4 eV, HSE06 with the coupling was 0.2 eV narrower than measured on average, and it can be 1 eV narrower in an ionic crystal.", "Coordinates of k are in the reciprocal axes of the conventional cell."], "structure": {"cell": {"a": 8.945, "b": 4.102, "c": 9.373, "beta": 101.71}, "sites": [["K", "2e", 0.1758, 0.25, 0.2143], ["Bi", "2e", 0.6532, 0.25, 0.1381], ["Mg", "2e", 0.0956, 0.25, 0.6014], ["S", "2e", 0.1341, 0.25, 0.8651], ["S", "2e", 0.574, 0.25, 0.857], ["S", "2e", 0.8177, 0.25, 0.4959]], "relaxed_in": "r²SCAN+rVV10", "starting_structure": "a calculated one from the Alexandria database"}, "values": {"band_gap_eV": 2.77, "gap_type": "indirect", "valence_top_at": "near k = (0.48, 0.26, −0.48)", "conduction_bottom_at": "zone-boundary point k = (0.5, 0, −0.5)", "least_direct_gap_eV": 2.97, "least_direct_gap_at": "zone-boundary point k = (0.5, 0, 0)", "band_gap_with_spin_orbit_eV": 2.14, "least_direct_gap_with_spin_orbit_eV": 2.31}, "ground_state": {"method": "r²SCAN+rVV10", "program": "dft", "energy_above_hull_meV_per_atom": 82, "band_gap_eV": 2.36, "band_gap_with_spin_orbit_eV": 1.75, "magnetic_order": "none"}, "run_times": {"this_property": ["HSE06 single point with band energies, 2 runs (12 atoms): 13 s (12 k-points, bands at 3 k-points) and 24 s (30 k-points, bands at 8 k-points) on 16 vCPUs (Intel Xeon).", "HSE06+SOC single point with band energies (12 atoms, 12 k-points, bands at 3 k-points): 95 s on 16 vCPUs (Intel Xeon).", "Together these used 35 vCPU-minutes."]}}